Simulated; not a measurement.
{"formula": "Y5S7", "space_group": "C2/m", "property": "plasma frequency and Fermi velocity", "method": {"name": "r²SCAN", "program": "The DFT code and BoltzTraP2 26.3.1", "known_error": "In our tests on 28 metals, its plasma frequencies missed the measured ones by 13% in the median and were mostly too high, most of all in the magnets Fe and FeSn, at 1.7 and 2.6 times the measured."}, "notes": ["BoltzTraP2 interpolated the bands from 614 irreducible k-points. The sums over the Fermi surface are at 300 K, without spin–orbit coupling. The plasma frequency is Drude's, unscreened. All electrons are taken to have one mean free path λ, which isn't calculated. Correlations that make electrons heavier are left out."], "values": {"plasma_frequency_eV": 2.14, "rms_fermi_velocity_1e5_m_per_s": 5.86, "resistivity_times_mean_free_path_1e-16_ohm_m2": 64.2, "lowest_plasma_frequency_eV": 0.94, "highest_plasma_frequency_eV": 3.26, "resistivity_times_mean_free_path_along_best_axis_1e-16_ohm_m2": 28.7, "resistivity_times_mean_free_path_along_worst_axis_1e-16_ohm_m2": 290}, "structure": {"cell": {"a": 12.854, "b": 3.81, "c": 11.604, "beta": 104.65}, "sites": [["Y", "2a", 0, 0, 0], ["Y", "4i", 0.1118, 0, 0.4214], ["Y", "4i", 0.3004, 0, 0.1876], ["S", "2d", 0, 0.5, 0.5], ["S", "4i", 0.0417, 0, 0.7852], ["S", "4i", 0.2593, 0, 0.6469], ["S", "4i", 0.3412, 0, 0.9484]], "relaxed_in": "r²SCAN", "starting_structure": "a calculated one from the Materials Project"}, "ground_state": {"method": "r²SCAN", "program": "dft", "energy_above_hull_meV_per_atom": 1, "magnetic_order": "none"}, "notes_on_the_results": {"notes": ["The plasma frequency is 3.26 eV along b, 1.51 at 10° from a and 0.94 at 10° from the normal to the ab plane, with a root mean square of 2.14.", "The resistivity times λ is 28.7 × 10⁻¹⁶ Ω m² along b, 119 at 8° from a and 290 at 8° from the normal to the ab plane, with a harmonic mean of 64.2."]}, "run_times": {"this_property": ["r²SCAN single point with band energies, 5 runs (12 atoms, 160 k-points): from 7 s (bands at 85 k-points) to 49 s (bands at 614 k-points) on 16 vCPUs, summing to 1.8 min.", "BoltzTraP2, band interpolation and Boltzmann transport, 3 runs (12 atoms, 3 bands): from 3 s (85 irreducible k-points) to 4 s (614 irreducible k-points) on 4 vCPUs (AMD EPYC), summing to 10 s.", "Together these used 29 vCPU-minutes."]}}